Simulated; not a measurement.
{"formula": "GaAlTeO6", "space_group": "P4_2nm", "property": "Pockels effect", "method": {"name": "r²SCAN perturbation theory for χ⁽²⁾, the Raman tensors, the Born charges and the vibrations at Γ, in a clamped cell at 0 K and at low optical frequency", "program": "The DFT code, with our own scripts for combining those by Veithen, Gonze and Ghosez's formula", "known_error": "In our tests on ten bulk crystals with gaps over 1.5 eV in r²SCAN, a main entry was typically 16% from the measured one and 0.6 to 1.3 times it, but three or four times off against films of AlN and GaN, and other entries were rougher."}, "notes": ["r is in Voigt's notation, with x, y and z along a, b and c. Symmetry gives the entries that aren't listed, and all change sign in the inverted crystal.", "Each largest value is over all polarisations of the light and directions of the field. The field's sense, which isn't given, is the one that makes r positive, and its parts' signs follow that.", "A field E changes the refractive index n by −n³rE/2.", "The values leave out spin–orbit coupling.", "The remaining notes are on the crystal's structure and ground state.", "The gap in r²SCAN is typically 20 to 30% too narrow, by our tests."], "values": {"largest_r_pm_per_V": 0.21, "largest_n3r_pm_per_V": 1.67, "largest_n3r_over_the_permittivity_along_the_field_pm_per_V": 0.18, "of_the_largest_r": {"light_polarised": "along c", "field": "along c", "electrons_part_pm_per_V": 0.15, "ions_part_pm_per_V": 0.06, "clamped_permittivity_along_the_field": 9.46, "vibrations_that_give_most": [{"frequency_cm-1": 517, "part_pm_per_V": 0.16, "kinetic_energy": "48% on O and 47% on Al"}, {"frequency_cm-1": 613, "part_pm_per_V": -0.12, "kinetic_energy": "99% on O"}, {"frequency_cm-1": 321, "part_pm_per_V": -0.08, "kinetic_energy": "74% on Ga and 21% on Te"}]}, "r_pm_per_V": {"r33": 0.21, "r13": -0.2, "r51": -0.16}, "electrons_parts_pm_per_V": {"r33": 0.15, "r13": -0.1, "r51": -0.09}, "ions_parts_pm_per_V": {"r33": 0.06, "r13": -0.1, "r51": -0.07}, "refractive_indices_for_light_polarised": {"across c": 1.92, "along c": 1.997}}, "structure": {"cell": {"a": 4.506, "c": 8.854}, "sites": [["Ga", "2a", 0, 0, 0], ["Al", "2a", 0, 0, 0.3303], ["Te", "2a", 0, 0, 0.6654], ["O", "4c", 0.1907, 0.1907, 0.4973], ["O", "4c", 0.1965, 0.1965, 0.1697], ["O", "4c", 0.1988, 0.1988, 0.8283]], "relaxed_in": "r²SCAN", "starting_structure": "a calculated one from the Alexandria database"}, "ground_state": {"method": "r²SCAN", "program": "dft", "energy_above_hull_meV_per_atom": 3, "magnetic_order": "none"}, "notes_on_the_results": {"notes": ["The electrons' response keeps r²SCAN's own gap, which is about 2.5 eV on its k-mesh, though a mesh can miss the band edges. The cell is clamped, as above its acoustic resonances, so the part that a piezoelectric strain adds is left out.", "The product n³r is largest for about the same light and field as r.", "The ratio of n³r to the clamped permittivity along the field is largest for about the same light and field as r."]}, "run_times": {"this_property": ["r²SCAN DFPT Raman tensors and χ⁽²⁾ with their ground state (18 atoms, 75 k-points, 196-point k-mesh for the density and further k-points of its own for the field's response): 83 s on 16 vCPUs (AMD EPYC).", "r²SCAN DFPT Γ-point phonons, permittivity and Born charges with their ground state (18 atoms, 72 k-points, further k-points of its own for the field's response): 53 s on 16 vCPUs (AMD EPYC).", "Together these used 36 vCPU-minutes."]}}